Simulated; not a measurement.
{"material": "amorphous SiO₂/largely crystalline HfO₂ with an oxide layer of 75% Po and 25% In", "family": "dipole layers between amorphous silica and largely crystalline hafnia", "design": {"dopant": "Po", "codopant": "In", "share": 25}, "added_cations_1e14_per_cm2": {"In": 1.81, "Po": 5.44}, "method": "Learned potentials made this structure. NEP89 quenched the two films, and PET-MAD relaxed them, and then, with every mass set to 25 u, melted the middle of the stack at 5000 K, held it at 3200 K for 4.5 ps, cooled it to 1400 K in 9 ps and then to 100 K, and relaxed it. r²SCAN at 500 eV (PAW, Γ point, dipole correction) then relaxed it for up to 12 steps, towards 0.12 eV/Å. Atoms tagged 0 stayed where the potentials put them, and those tagged 2 moved as one body. The undoped stacks' and crystalline oxides' values were calculated beforehand in the DFT code, with the same PAW files. A threshold shift is the vacuum step of a blank, which is the same stack with a layer of HfO₂, less this stack's.", "check_against_measurements": "This method missed its check: for six elements, differences between mean shifts were 0.32 V off, where 0.25 was allowed and predicting no change gives 0.44. That supports a large change's direction, and not its size. The other quantities are unchecked. No measured shift was compared for In. No measured shift was compared for Po.", "limits": "There is no silicon channel, gate metal or fixed charge, and the layer was put at the interface by hand. The potentials have no explicit long-range electrostatics. PET-MAD's energies favour large dipoles more than r²SCAN's do, so it probably exaggerates differences between layers. The slab's free faces can set its gap. The melt's height is fixed by an assumed volume for each oxide, which the added thickness mostly repeats.", "note": "This is one small glass. Its step scatters from glass to glass by 0.6 to 1.2 V, depending on the layer, so only the mean of many is a prediction. A state's shares are as the DFT code divides it among the atoms, and another division would give other shares.", "zero_of_the_shifts": "The blank only adds HfO₂ to HfO₂, which should shift nothing, yet its vacuum step lies 0.26 ± 0.05 V from that of the stack with no layer, for an unknown cause. So the zero of these shifts is unsure by about that much, and those from the blank were mostly more negative than the measured ones.", "threshold_shift_of_all_cells_V": {"mean": -0.716, "standard_error": 0.068, "cells": 125, "mean_from_the_stack_with_no_layer": -0.455}, "r2SCAN": {"vacuum_step_hafnia_less_silica_eV": -0.96, "slab_gap_eV": 3.121, "highest_filled_state_shares": {"Si": 0.01, "O": 0.95, "Hf": 0.01, "Po": 0.01, "In": 0.02}, "lowest_empty_state_shares": {"Si": 0.01, "O": 0.49, "Hf": 0.03, "Po": 0.46, "In": 0.01}, "threshold_shift_V": -0.281, "largest_force_left_eV_per_angstrom": 0.086, "dopants": {"In": {"effective_coordination_number": 4.96, "oxygen_bond_angstrom": 2.141, "share_of_its_oxygens_on_Si": 0.36, "share_of_its_oxygens_on_Hf": 0.73}, "Po": {"effective_coordination_number": 3.92, "oxygen_bond_angstrom": 2.12, "share_of_its_oxygens_on_Si": 0.45, "share_of_its_oxygens_on_Hf": 0.5}}, "Si_O_Si_bridges": 40, "oxygens_on_one_Si": 16, "O_O_bonds": 0}, "structure_from_the_learned_potentials": {"cell_angstrom": [10.5, 10.5, 29.0], "elements": "Si Si O O O O Si Si O Si Si Si O O Si O O O O O Si Si Si O Si Si O O Si Si O Si O O O O O Si Si O O O O O O O O O O O Si O Si O O O Si O O O Si O O O O O O O O Si Si O O O O O Hf Hf Hf O O O Hf O O O O O Hf O Hf O Hf O O O O Hf O O Hf O Hf Hf Hf O O Hf Hf O Hf O O O O O Hf O O O O O Hf Hf Hf O Hf O Hf O O O O O O Hf O O O O O Hf O Hf Po Po Po Po Po O O O O O In O O O O Po In O O O O O O", "tags": "11101110100010000010101010011111000100001110011001001010010111100110010111211111121212222121212112221222111211222212111221212112221111222222112111111111111111111111111", "positions_angstrom": [[1.787, 0.302, 12.139], [8.253, 0.933, 8.993], [1.921, 5.684, 9.336], [2.651, 1.291, 7.002], [4.082, 0.241, 17.833], [8.33, 10.359, 12.171], [4.459, 1.163, 16.491], [8.625, 1.405, 5.893], [2.089, 8.78, 16.423], [2.862, 2.906, 6.933], [1.826, 6.92, 8.285], [10.411, 3.842, 5.843], [5.449, 4.713, 13.156], [6.499, 3.457, 7.166], [7.624, 4.631, 7.21], [4.256, 3.054, 6.011], [7.015, 5.874, 6.386], [8.949, 10.359, 5.47], [0.012, 6.976, 15.886], [7.37, 8.236, 5.344], [9.655, 10.094, 11.289], [3.783, 0.12, 7.04], [2.794, 4.393, 9.823], [3.461, 9.398, 6.008], [5.792, 8.025, 10.948], [7.291, 8.768, 8.551], [8.755, 1.414, 7.536], [5.497, 7.845, 14.421], [9.574, 4.761, 12.605], [7.853, 3.937, 10.091], [8.408, 4.835, 13.763], [5.411, 5.007, 11.582], [2.096, 7.242, 5.139], [6.136, 8.044, 7.66], [7.091, 1.838, 5.406], [2.582, 4.155, 13.679], [9.135, 4.276, 6.756], [0.604, 6.722, 5.627], [6.324, 7.329, 6.197], [3.176, 3.6, 8.391], [2.64, 10.238, 10.846], [0.281, 0.669, 11.701], [8.0, 2.34, 9.759], [7.843, 4.937, 8.774], [9.776, 2.42, 5.261], [7.116, 8.062, 9.981], [1.83, 8.275, 9.226], [1.421, 3.504, 6.426], [3.222, 7.095, 7.462], [8.996, 4.458, 11.113], [3.409, 7.758, 5.984], [8.639, 8.682, 7.591], [1.588, 7.336, 15.8], [4.869, 7.239, 5.475], [4.311, 8.186, 10.269], [10.0, 7.893, 5.362], [8.78, 8.806, 5.943], [1.738, 9.554, 13.177], [7.026, 10.352, 8.798], [5.905, 6.568, 11.62], [1.767, 3.283, 12.616], [6.592, 0.719, 18.676], [1.953, 3.613, 10.989], [5.224, 0.85, 6.815], [3.758, 9.966, 8.501], [0.154, 3.543, 12.961], [4.082, 4.931, 10.645], [0.204, 5.249, 5.006], [0.657, 6.54, 7.244], [3.131, 9.175, 9.732], [5.748, 2.313, 6.294], [9.345, 0.007, 9.748], [5.214, 5.398, 15.712], [6.031, 2.51, 20.415], [7.884, 2.482, 23.988], [3.301, 2.321, 16.425], [7.474, 5.994, 18.378], [4.876, 4.171, 19.832], [4.829, 7.668, 19.921], [7.646, 6.136, 16.23], [1.006, 7.705, 18.498], [2.634, 5.986, 23.982], [10.061, 7.72, 19.847], [10.325, 2.484, 23.931], [3.677, 5.92, 20.214], [7.886, 5.98, 23.984], [2.627, 9.485, 23.986], [10.279, 7.737, 21.975], [9.03, 7.733, 23.561], [7.935, 7.729, 13.866], [6.443, 9.481, 22.461], [1.266, 0.743, 18.272], [9.031, 0.73, 23.563], [0.905, 6.014, 20.373], [7.556, 4.228, 22.172], [2.048, 7.186, 14.241], [8.976, 2.443, 19.646], [3.777, 0.732, 23.561], [5.029, 0.731, 21.977], [7.559, 0.729, 22.175], [2.174, 2.719, 18.27], [5.03, 7.73, 21.974], [3.777, 7.734, 23.558], [3.78, 4.233, 23.563], [10.219, 0.755, 19.773], [6.213, 9.376, 20.307], [8.961, 9.554, 19.995], [1.194, 5.986, 22.455], [7.462, 9.361, 18.625], [6.195, 5.932, 20.247], [6.444, 5.98, 22.46], [7.558, 7.733, 22.173], [5.029, 4.232, 21.978], [10.281, 0.732, 21.976], [10.194, 8.578, 11.47], [10.326, 5.985, 23.928], [2.301, 6.006, 18.719], [4.567, 10.489, 15.336], [0.816, 2.924, 16.472], [2.307, 7.737, 22.167], [2.309, 0.736, 22.17], [0.971, 9.523, 20.263], [6.443, 2.478, 22.461], [6.549, 5.941, 14.383], [1.191, 9.486, 22.456], [0.943, 2.476, 20.262], [4.907, 0.729, 19.88], [10.322, 9.486, 23.931], [1.194, 2.485, 22.458], [2.632, 2.485, 23.987], [8.753, 7.781, 18.143], [9.154, 9.886, 15.07], [8.888, 5.93, 19.88], [5.846, 2.005, 16.472], [5.068, 9.481, 23.929], [9.031, 4.23, 23.559], [5.074, 2.481, 23.935], [5.076, 5.985, 23.934], [7.879, 9.482, 23.994], [2.308, 4.235, 22.172], [3.524, 7.678, 18.379], [10.05, 4.196, 19.849], [10.28, 4.231, 21.973], [2.275, 9.357, 18.552], [7.113, 9.581, 13.62], [1.338, 7.604, 12.359], [10.26, 0.783, 16.069], [7.417, 2.421, 17.793], [9.866, 4.294, 15.905], [2.27, 1.714, 12.775], [8.893, 2.373, 15.692], [10.411, 6.149, 12.666], [6.891, 9.241, 16.506], [3.679, 9.543, 20.054], [8.736, 7.951, 15.891], [3.644, 2.298, 19.641], [5.87, 9.207, 12.029], [9.154, 0.404, 17.793], [6.2, 7.662, 18.393], [4.904, 8.589, 16.188], [3.476, 4.424, 15.498], [6.429, 4.033, 10.812], [6.367, 4.2, 18.362], [3.517, 4.354, 18.215], [8.996, 4.44, 17.8], [1.012, 4.363, 18.505], [2.314, 6.021, 16.516]]}, "structure_after_r2SCAN": {"cell_angstrom": [10.5, 10.5, 29.0], "elements": "Si Si O O O O Si Si O Si Si Si O O Si O O O O O Si Si Si O Si Si O O Si Si O Si O O O O O Si Si O O O O O O O O O O O Si O Si O O O Si O O O Si O O O O O O O O Si Si O O O O O Hf Hf Hf O O O Hf O O O O O Hf O Hf O Hf O O O O Hf O O Hf O Hf Hf Hf O O Hf Hf O Hf O O O O O Hf O O O O O Hf Hf Hf O Hf O Hf O O O O O O Hf O O O O O Hf O Hf Po Po Po Po Po O O O O O In O O O O Po In O O O O O O", "tags": "11101110100010000010101010011111000100001110011001001010010111100110010111211111121212222121212112221222111211222212111221212112221111222222112111111111111111111111111", "positions_angstrom": [[1.777, 0.256, 12.12], [8.256, 0.914, 8.978], [1.911, 5.689, 9.343], [2.651, 1.291, 7.002], [3.939, -0.03, 17.489], [8.284, 10.38, 12.116], [4.321, 0.886, 16.133], [8.625, 1.405, 5.893], [1.919, 8.581, 16.11], [2.862, 2.906, 6.933], [1.826, 6.92, 8.285], [10.411, 3.842, 5.843], [5.448, 4.568, 13.07], [6.499, 3.457, 7.166], [7.624, 4.631, 7.21], [4.256, 3.054, 6.011], [7.015, 5.874, 6.386], [8.949, 10.359, 5.47], [-0.087, 6.743, 15.419], [7.37, 8.236, 5.344], [9.622, 10.104, 11.27], [3.783, 0.12, 7.04], [2.775, 4.382, 9.796], [3.461, 9.398, 6.008], [5.766, 7.975, 10.891], [7.291, 8.768, 8.551], [8.755, 1.414, 7.536], [5.404, 7.78, 14.034], [9.658, 4.707, 12.433], [7.86, 3.888, 10.034], [8.473, 4.782, 13.56], [5.392, 4.949, 11.513], [2.096, 7.242, 5.139], [6.136, 8.044, 7.66], [7.091, 1.838, 5.406], [2.677, 4.085, 13.599], [9.135, 4.276, 6.756], [0.604, 6.722, 5.627], [6.324, 7.329, 6.197], [3.176, 3.6, 8.391], [2.639, 10.168, 10.844], [0.273, 0.659, 11.691], [7.94, 2.298, 9.73], [7.843, 4.937, 8.774], [9.776, 2.42, 5.261], [7.111, 8.004, 9.953], [1.807, 8.278, 9.21], [1.421, 3.504, 6.426], [3.222, 7.095, 7.462], [9.088, 4.314, 10.976], [3.409, 7.758, 5.984], [8.639, 8.682, 7.591], [1.48, 7.134, 15.464], [4.869, 7.239, 5.475], [4.277, 8.088, 10.208], [10.0, 7.893, 5.362], [8.78, 8.806, 5.943], [1.68, 9.504, 13.137], [7.026, 10.352, 8.798], [5.88, 6.523, 11.624], [1.826, 3.227, 12.57], [6.455, 0.432, 18.3], [1.964, 3.563, 10.944], [5.224, 0.85, 6.815], [3.758, 9.966, 8.501], [0.213, 3.511, 12.939], [4.072, 4.923, 10.594], [0.204, 5.249, 5.006], [0.657, 6.54, 7.244], [3.138, 9.142, 9.703], [5.748, 2.313, 6.294], [9.369, 0.01, 9.716], [5.043, 5.695, 15.514], [5.915, 2.247, 19.976], [7.726, 2.199, 23.594], [3.152, 2.028, 16.08], [7.332, 5.726, 18.023], [4.742, 3.902, 19.426], [4.688, 7.392, 19.539], [7.61, 5.891, 15.887], [0.857, 7.442, 18.13], [2.476, 5.704, 23.588], [9.914, 7.458, 19.48], [10.167, 2.202, 23.537], [3.532, 5.615, 19.806], [7.728, 5.698, 23.59], [2.469, 9.203, 23.592], [10.121, 7.455, 21.581], [8.872, 7.451, 23.167], [7.828, 7.654, 13.608], [6.285, 9.199, 22.067], [1.112, 0.475, 17.869], [8.873, 0.448, 23.169], [0.741, 5.747, 19.984], [7.398, 3.946, 21.778], [2.084, 7.049, 13.955], [8.804, 2.182, 19.291], [3.619, 0.45, 23.167], [4.871, 0.449, 21.583], [7.4, 0.447, 21.781], [2.021, 2.435, 17.868], [4.872, 7.448, 21.58], [3.619, 7.452, 23.164], [3.622, 3.951, 23.169], [10.056, 0.488, 19.401], [6.05, 9.092, 19.92], [8.799, 9.29, 19.629], [1.036, 5.704, 22.061], [7.306, 9.097, 18.264], [6.048, 5.659, 19.859], [6.286, 5.698, 22.066], [7.399, 7.45, 21.779], [4.871, 3.949, 21.584], [10.123, 0.45, 21.582], [10.137, 8.577, 11.434], [10.168, 5.703, 23.534], [2.133, 5.761, 18.356], [4.45, 10.214, 15.0], [0.646, 2.658, 16.166], [2.149, 7.454, 21.773], [2.151, 0.453, 21.776], [0.811, 9.263, 19.867], [6.285, 2.196, 22.067], [6.493, 5.948, 14.116], [1.033, 9.204, 22.062], [0.786, 2.192, 19.857], [4.753, 0.459, 19.486], [10.163, 9.204, 23.537], [1.036, 2.202, 22.064], [2.474, 2.203, 23.593], [8.632, 7.526, 17.776], [9.047, 9.703, 14.809], [8.732, 5.672, 19.522], [5.69, 1.767, 16.159], [4.91, 9.199, 23.535], [8.873, 3.947, 23.165], [4.916, 2.199, 23.541], [4.918, 5.703, 23.54], [7.721, 9.199, 23.6], [2.15, 3.952, 21.778], [3.385, 7.426, 18.011], [9.901, 3.933, 19.472], [10.122, 3.948, 21.579], [2.138, 9.107, 18.191], [7.024, 9.545, 13.495], [1.329, 7.622, 12.155], [10.176, 0.605, 15.756], [7.281, 2.156, 17.497], [9.726, 4.077, 15.577], [2.306, 1.658, 12.724], [8.763, 2.174, 15.359], [10.513, 6.066, 12.338], [6.742, 8.968, 16.163], [3.525, 9.278, 19.7], [8.686, 7.758, 15.596], [3.514, 2.074, 19.24], [5.83, 9.234, 11.867], [9.036, 0.205, 17.437], [6.062, 7.391, 18.018], [4.755, 8.278, 15.837], [3.53, 4.314, 15.44], [6.445, 4.027, 10.754], [6.215, 3.965, 17.941], [3.404, 4.114, 17.715], [8.847, 4.172, 17.468], [0.895, 4.096, 18.153], [2.138, 5.82, 16.213]]}, "run_times": ["melt and quench of 2 cells with the learned potential PET-MAD, 64 runs (167 atoms): 2,156 to 4,934 s each on 4 vCPUs (AMD EPYC, Intel Xeon).", "r²SCAN relaxation, 125 runs (167 atoms): 555 to 2,486 s each on 16 vCPUs (AMD EPYC, Intel Xeon).", "HSE06 single point, 4 runs (167 atoms): 668 to 1,699 s each on 16 vCPUs (AMD EPYC, Intel Xeon)."]}